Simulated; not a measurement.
{"formula": "CaMg4Au5", "space_group": "P4/mmm", "property": "orbital make-up of the electronic states", "method": {"name": "r²SCAN, with Löwdin's projections of the states", "program": "our DFT code", "known_error": "In our tests on 61 crystals, our DFT code and VASP agreed within 0.05 eV on a centre and 1 point on a share nine times in ten, but another choice of orbitals often changes a share by 10 to 60% of itself, and typically moves a centre by 0.1 eV, or by 0.3 for an early metal's d and 0.7 for a metal's p."}, "notes": ["Our DFT code projects the states on free atoms' orbitals, made orthogonal by Löwdin's method, and our own script averages over energy, so counts and shares are approximate.", "A shell's centre is the mean energy of the middle 80% of its filled states, over all its element's atoms, and its marks are the means around their 10% and 90% points. Its count includes its share of the bonds, so a formally empty shell has one too.", "Energies are from the Fermi level, and states are counted down to −12 eV. A shell may have gaps between its marks, so its centre is a mean and needn't be a level. Weight in a distant band can pull a mark far out, and the centre too.", "Densities of states are of both spins, and are converged to about 5%, except beside narrow peaks and in dips. Those at the Fermi level are averaged over about 0.1 eV, so beside a steep edge they take in its tail.", "The empty d shell of Ca is projected on for the shares, and not for the counts.", "The d shell of Ca is wide enough to take in part of the neighbours' states, so its weight at the Fermi level can be too high.", "These states are calculated without spin–orbit coupling, which would split Au 5d."], "caution": "Some of these results are doubtful; see the notes after them.", "structure": {"cell": {"a": 3.35, "c": 16.599}, "sites": [["Ca", "1a", 0, 0, 0], ["Mg", "2g", 0, 0, 0.2147], ["Mg", "2g", 0, 0, 0.4054], ["Au", "1d", 0.5, 0.5, 0.5], ["Au", "2h", 0.5, 0.5, 0.1227], ["Au", "2h", 0.5, 0.5, 0.3105]], "relaxed_in": "r²SCAN", "starting_structure": "a calculated one from the Alexandria database"}, "values": {"filled_shells": {"Au 5d": {"electrons_per_atom": 9.8, "centre_eV": -4.96, "lower_mark_eV": -6.0, "upper_mark_eV": -3.9}}, "states_at_the_fermi_level_per_eV_per_atom": 0.33, "mean_states_per_eV_per_atom_in_ranges_from_the_fermi_level": {"−1.5 to 0 eV": 0.28, "−0.3 to 0 eV": 0.33, "0 to 0.3 eV": 0.33, "0 to 1.5 eV": 0.3}, "shares_at_the_fermi_level_percent": {"Ca 3d": 14, "Au 5d": 8, "the rest": 78}, "states_at_the_fermi_level_per_eV_per_atom_of_its_element": {"Ca 3d": 0.47, "Au 5d": 0.05}}, "ground_state": {"method": "r²SCAN", "program": "our DFT code", "energy_above_hull_meV_per_atom": 15, "magnetic_order": "none"}, "notes_on_the_results": {"notes": ["Within 1.5 eV of the Fermi level the density of states, per eV and atom and averaged over about 0.1 eV, is highest (0.34) at +0.05 eV. Within 1.5 eV of the Fermi level it is lowest (0.26) at the lower end of that range.", "The rest of the states lies in shells that aren't named, such as most elements' outer s, or in no orbital, as between the atoms. At the Fermi level it is so large that the named shells are a poor description. Most metals' empty p shells aren't projected on, so their neighbours' counts and shares take in part of that weight."]}, "run_times": {"this_property": ["Our DFT code, r²SCAN single point with density of states, 2 runs (10 atoms, 363 k-points, 1,600-point k-mesh for the density of states): 17 to 20 s each on 16 vCPUs (AMD EPYC).", "Of these, the runs added for the analysis of the shells (methods run: r²SCAN) used 5.3 vCPU-minutes.", "Of these, the runs added for the analysis of the Fermi level (methods run: r²SCAN) used 4.5 vCPU-minutes.", "A calculation may also rest on runs that weren't added for it."]}}